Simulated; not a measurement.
{"formula": "Ni2MnIn", "space_group": "Fm-3m", "property": "relaxed structure and ground state", "method": {"name": "optB86b-vdW", "program": "VASP 6.6.1", "in_general": "The crystal is relaxed with density functional theory in VASP, a plane-wave PAW code, using optB86b-vdW, a nonlocal van der Waals functional, with spin. DFT starts from a learned potential's guess (PET-MAD or PET-OMat) where that lies near the starting structure, and from the starting structure too where the guess goes far. A few collinear magnetic orders are tried wherever a moment survives, and the relaxation keeps the starting symmetry unless such an order lowers it. All this is at 0 K, for perfectly ordered crystals, without zero-point energy, spin–orbit coupling or a Hubbard U. VASP gives the energies, forces and stresses, and our own optimiser moves the atoms and the cell, with the stress corrected for the finite cutoff.", "caveats": ["This functional's exchange is a GGA's, which makes a magnetic insulator's gap far too narrow, or closes it. In our test rev-vdW-DF2 gave NiCl₂ 1.0 eV, where HSE06 gave 4.2."]}, "notes": ["This functional's exchange is a GGA's, which makes a magnetic insulator's gap far too narrow, or closes it. In our test rev-vdW-DF2 gave NiCl₂ 1.0 eV, where HSE06 gave 4.2."], "values": {"volume_Å3_per_atom": 13.53, "density_g_per_cm3": 8.81, "formation_energy_eV_per_atom": -0.087, "band_gap_eV": 0.0, "magnetic_order": "ferromagnetic", "net_spin_moment_μB_per_formula_unit": 4.16, "largest_atomic_spin_moment_μB": 3.47}, "structure": {"cell": {"a": 6.005}, "sites": [["Ni", "8c", 0.25, 0.25, 0.25], ["Mn", "4a", 0, 0, 0], ["In", "4b", 0.5, 0.5, 0.5]], "relaxed_in": "optB86b-vdW", "starting_structure": "a measured one from the Crystallography Open Database", "before_relaxation": {"space_group": "Fm-3m", "cell": {"a": 6.075}, "sites": [["Ni", "8c", 0.25, 0.25, 0.25], ["Mn", "4a", 0, 0, 0], ["In", "4b", 0.5, 0.5, 0.5]]}}, "measured": ["Measured at an unlisted temperature: a = 6.075 Å (Buschow et al., Journal of Magnetism and Magnetic Materials 38, 1, 1983; COD 1537968). The relaxed volume is 3.4% smaller."], "notes_on_the_results": {"notes": ["Relaxed Ni₂MnIn: space group Fm-3m, 4 atoms in the primitive cell, 13.53 Å³ per atom, 8.81 g/cm³", "Neighbours: Ni has 4 Mn at 2.60 Å, 4 In at 2.60 Å and 6 Ni at 3.00 Å. Mn has 8 Ni at 2.60 Å and 6 In at 3.00 Å. In has 8 Ni at 2.60 Å and 6 Mn at 3.00 Å.", "Formation energy: −0.087 eV per atom, from ferromagnetic fcc Ni (space group Fm-3m), antiferromagnetic γ-Mn (space group I4/mmm, not its usual form) and tetragonal In (space group I4/mmm).", "Magnetism: ferromagnetic, with a net moment of 4.16 μB per formula unit (μ₀M = 0.895 T). The moments within atomic spheres, whose radii are about 0.4 of each atom's shortest bond and so grow with it, are Ni 0.33, Mn 3.47 μB.", "This is the lowest state found from six collinear starts. On the structure relaxed from parallel spins, rougher runs with fewer k-points give the states these energies in meV per Mn, by the share of Mn–Mn pairs that are opposed: parallel, 0; 1/4 at 4.25 Å and half at 6.01 Å, +43; 2/3 at 4.25 Å and 1/3 at 6.01 Å, +49; half at 4.25 Å and all at 6.01 Å, +51. With each relaxed and with the full k-points, the best other state of short period lies 54 meV per Mn higher. An order that turns over less often, as with two layers up and two down, or unevenly, as with one spin in four, lies closer to parallel spins, at +43 meV per Mn in the rougher runs, but isn't counted as the best other state. The list leaves out further states, from +58 up.", "Band gap (optB86b-vdW): none, so it is a metal. The density of states at the Fermi level, averaged over about 0.1 eV, is 0.66 per eV per atom. Its spin polarisation is 31%, in favour of the minority spin."]}, "run_times": {"this_calculation": ["VASP, optB86b-vdW single point, 7 runs (spin-polarised): from 30 s (4 atoms, 5×5×5 k-mesh, light settings) to 4.9 min (8 atoms, 500 k-points) on 16 vCPUs, summing to 12 min.", "VASP, optB86b-vdW single point, 2 runs (16 atoms, 128 k-points, spin-polarised, light settings): 3.8 to 6.8 min each on 32 vCPUs.", "The learned potential PET-OMat, finite-difference Hessian to precondition DFT's relaxation, 3 runs: from 9 s to 10 s (both of those: 4 atoms) on 4 vCPUs (Intel Xeon), summing to 28 s.", "VASP, optB86b-vdW relaxation, 3 runs (spin-polarised, 3 steps): from 1.9 min (4 atoms, 7×7×7 k-mesh) to 13 min (8 atoms, 500 k-points) on 16 vCPUs, summing to 19 min.", "VASP, optB86b-vdW single point with band energies (4 atoms, 2,000 k-points, bands at 83 k-points, spin-polarised): 90 s on 16 vCPUs (AMD EPYC).", "Together these used 14 vCPU-hours."]}}